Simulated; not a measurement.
{"material": "amorphous SiO₂/largely crystalline HfO₂ with an oxide layer of 75% Ti and 25% Ho", "family": "dipole layers between amorphous silica and largely crystalline hafnia", "design": {"dopant": "Ho", "codopant": "Ti", "share": 75}, "added_cations_1e14_per_cm2": {"Ho": 1.81, "Ti": 5.44}, "method": "Learned potentials made this structure. NEP89 quenched the two films, and PET-MAD relaxed them, and then, with every mass set to 25 u, melted the middle of the stack at 5000 K, held it at 3200 K for 4.5 ps, cooled it to 1400 K in 9 ps and then to 100 K, and relaxed it. r²SCAN in our DFT code at 500 eV (PAW, Γ point, dipole correction) then relaxed it for up to 12 steps, towards 0.12 eV/Å. Atoms tagged 0 stayed where the potentials put them, and those tagged 2 moved as one body. The undoped stacks' and crystalline oxides' values were calculated beforehand in our DFT code, with the same PAW files. A threshold shift is the vacuum step of a blank, which is the same stack with a layer of HfO₂, less this stack's. The learned potential is poor for open 4f shells, so it melted Y in place of Ho, and only the DFT relaxation tells the two apart. There Ho is trivalent, with its 4f electrons held in the core, so their levels are left out of the gap.", "check_against_measurements": "This method missed its check: for six elements, differences between mean shifts were 0.32 V off, where 0.25 was allowed and predicting no change gives 0.44. That supports a large change's direction, and not its size. The other quantities are unchecked. No measured shift was compared for Ho. Measured with Ti alone, in other stacks: about +0.25 V for 1 nm of its oxide (Maeng et al., Applied Physics Letters 96, 082905, 2010).", "limits": "There is no silicon channel, gate metal or fixed charge, and the layer was put at the interface by hand. The potentials have no explicit long-range electrostatics. PET-MAD's energies favour large dipoles more than r²SCAN's do, so it probably exaggerates differences between layers. The slab's free faces can set its gap. The melt's height is fixed by an assumed volume for each oxide, which the added thickness mostly repeats.", "note": "This is one small glass. Its step scatters from glass to glass by 0.6 to 1.2 V, depending on the layer, so only the mean of many is a prediction. A state's shares are as our DFT code divides it among the atoms, and another division would give other shares.", "caution": "Some of these results are doubtful; see the notes after them.", "zero_of_the_shifts": "The blank only adds HfO₂ to HfO₂, which should shift nothing, yet its vacuum step lies 0.26 ± 0.05 V from that of the stack with no layer, for an unknown cause. So the zero of these shifts is unsure by about that much, and those from the blank were mostly more negative than the measured ones. This layer's mean shift is negative from the blank and positive from the stack with no layer, so the calculation doesn't show which way it moves a threshold.", "threshold_shift_of_all_cells_V": {"mean": -0.212, "standard_error": 0.063, "cells": 127, "mean_from_the_stack_with_no_layer": 0.057}, "r2SCAN": {"vacuum_step_hafnia_less_silica_eV": -1.19, "slab_gap_eV": 2.658, "highest_filled_state_shares": {"Si": 0.0, "O": 0.94, "Hf": 0.06, "Ho": 0.0, "Ti": 0.0}, "lowest_empty_state_shares": {"Si": 0.0, "O": 0.22, "Hf": 0.03, "Ho": 0.01, "Ti": 0.74}, "threshold_shift_V": -0.892, "largest_force_left_eV_per_angstrom": 0.106, "dopants": {"Ho": {"effective_coordination_number": 5.35, "oxygen_bond_angstrom": 2.256, "share_of_its_oxygens_on_Si": 0.5, "share_of_its_oxygens_on_Hf": 0.5}, "Ti": {"effective_coordination_number": 4.72, "oxygen_bond_angstrom": 1.898, "share_of_its_oxygens_on_Si": 0.26, "share_of_its_oxygens_on_Hf": 0.7}}, "Si_O_Si_bridges": 43, "oxygens_on_one_Si": 10, "O_O_bonds": 0}, "structure_from_the_learned_potentials": {"cell_angstrom": [10.5, 10.5, 29.0], "elements": "Si Si Si O O Si O Si O O O O O Si O Si O Si O O O Si O O Si O O O O O Si Si Si O Si Si O Si O O O O Si O Si O O O O O Si Si O O O Si Si O O O Si O O Si O O O O O O O O Hf O O O Hf O O O O O O O O O O O Hf Hf O O O O Hf O Hf Hf Hf Hf Hf O O O O Hf O Hf O Hf Hf O O O O Hf O O Hf O Hf Hf Hf O O Hf Hf O Hf Hf O O O O Hf O O O O O O O O O O Ho O O Ho O Ti O Ti O Ti O O O O O Ti O O Ti O O Ti", "tags": "10000010011110101010001000001111110011000001101000111111111011110110100012221221221222211111122111212121121212221121112221122111221221211122122111111111111111111111111", "positions_angstrom": [[4.815, 6.748, 11.704], [4.351, 6.326, 8.862], [2.448, 8.462, 8.013], [2.838, 4.144, 6.173], [7.627, 9.33, 5.315], [5.653, 1.527, 7.762], [5.179, 0.688, 9.054], [7.677, 0.293, 6.009], [6.146, 0.677, 6.443], [0.305, 5.305, 15.802], [8.275, 7.15, 12.546], [3.921, 6.431, 10.411], [2.901, 1.69, 9.693], [7.079, 5.138, 6.115], [8.478, 9.725, 11.905], [1.261, 4.443, 6.422], [2.113, 4.269, 14.286], [0.442, 7.311, 6.363], [3.544, 10.024, 10.966], [1.574, 8.473, 6.629], [0.241, 3.421, 5.621], [9.214, 2.897, 5.938], [8.192, 4.503, 11.796], [8.537, 1.519, 5.278], [8.112, 7.9, 5.945], [5.745, 7.101, 8.703], [7.882, 7.853, 7.566], [10.353, 6.924, 7.814], [10.215, 3.758, 10.377], [0.338, 0.103, 11.304], [0.119, 7.553, 9.304], [9.427, 10.111, 10.639], [7.703, 6.025, 11.551], [0.417, 6.181, 10.122], [7.291, 6.694, 8.555], [4.309, 4.074, 6.851], [4.977, 8.15, 20.048], [8.693, 8.643, 13.132], [3.362, 9.729, 8.361], [4.557, 2.524, 7.163], [8.149, 4.062, 5.553], [8.451, 0.153, 7.427], [8.473, 1.536, 8.296], [9.586, 8.685, 9.842], [3.698, 0.285, 9.543], [7.405, 5.312, 7.707], [1.486, 8.398, 9.295], [3.285, 7.091, 7.927], [7.002, 2.208, 8.365], [9.685, 7.836, 5.511], [4.405, 9.541, 12.239], [9.626, 3.775, 11.89], [7.964, 6.486, 10.002], [5.423, 0.241, 12.598], [5.626, 9.445, 17.669], [0.538, 1.302, 12.376], [2.829, 2.838, 10.867], [8.927, 0.89, 9.743], [1.03, 0.734, 13.819], [4.376, 4.826, 8.286], [0.46, 4.379, 14.456], [6.107, 5.789, 11.764], [10.369, 4.726, 13.008], [0.832, 4.671, 9.635], [0.984, 4.418, 8.042], [2.252, 4.22, 10.245], [4.159, 3.21, 11.674], [9.368, 2.627, 7.536], [10.18, 8.616, 13.74], [7.318, 6.586, 5.38], [1.026, 5.926, 5.785], [5.529, 4.662, 5.925], [1.487, 10.187, 19.617], [3.729, 6.422, 21.899], [6.216, 1.176, 23.658], [3.729, 9.922, 21.901], [6.344, 6.308, 19.642], [6.259, 6.422, 21.701], [1.012, 6.418, 21.722], [5.997, 2.878, 14.608], [6.216, 4.673, 23.656], [3.417, 1.168, 23.719], [5.762, 7.528, 15.308], [8.656, 8.17, 23.722], [0.971, 4.669, 23.678], [6.216, 8.178, 23.651], [8.986, 2.915, 21.907], [3.567, 8.643, 16.305], [6.146, 9.962, 19.595], [3.721, 7.953, 18.326], [2.22, 8.148, 19.701], [10.423, 4.78, 20.054], [4.589, 1.742, 17.452], [6.258, 9.929, 21.697], [2.268, 6.419, 23.302], [2.319, 0.432, 16.143], [0.967, 6.513, 19.554], [9.26, 4.795, 17.308], [10.104, 1.167, 22.202], [9.131, 1.026, 18.158], [7.509, 9.92, 23.286], [7.733, 7.501, 16.808], [1.013, 9.92, 21.721], [5.065, 1.192, 20.039], [5.556, 4.031, 17.342], [2.268, 2.918, 23.301], [10.093, 6.588, 17.992], [10.101, 4.667, 22.204], [10.21, 8.065, 20.059], [7.509, 6.42, 23.288], [2.268, 9.919, 23.302], [8.985, 9.918, 21.905], [5.14, 4.613, 20.052], [2.192, 7.017, 15.052], [6.261, 2.918, 21.699], [0.93, 3.018, 19.614], [2.393, 1.576, 19.471], [8.394, 9.897, 16.967], [7.509, 2.916, 23.288], [3.416, 8.169, 23.718], [4.847, 4.672, 22.182], [1.918, 2.183, 15.274], [6.333, 5.877, 16.502], [1.013, 2.913, 21.72], [3.732, 2.92, 21.903], [9.034, 8.332, 18.314], [4.161, 2.942, 19.203], [3.617, 1.987, 14.197], [4.846, 8.173, 22.18], [4.848, 1.172, 22.182], [10.073, 2.991, 18.0], [0.972, 8.171, 23.679], [8.655, 4.666, 23.72], [5.216, 6.613, 18.024], [10.102, 8.169, 22.204], [2.36, 6.37, 17.832], [10.391, 1.183, 20.0], [7.67, 9.111, 14.326], [0.972, 1.171, 23.679], [8.658, 1.166, 23.72], [0.1, 9.918, 18.153], [8.986, 6.419, 21.91], [3.415, 4.671, 23.717], [7.662, 2.093, 17.217], [1.722, 2.303, 11.935], [4.239, 4.168, 13.559], [2.555, 4.136, 19.444], [7.917, 4.804, 15.89], [1.465, 9.218, 14.686], [7.65, 5.411, 18.43], [2.376, 5.373, 16.242], [3.282, 9.983, 18.505], [5.259, 1.258, 14.068], [4.227, 5.559, 15.565], [7.004, 9.022, 16.005], [4.006, 6.363, 13.046], [3.497, 9.05, 13.535], [0.074, 2.907, 15.005], [5.577, 0.272, 15.537], [7.464, 8.117, 19.498], [6.102, 2.555, 16.547], [5.304, 8.275, 11.78], [2.387, 3.591, 16.714], [4.012, 10.482, 16.9], [9.676, 2.234, 12.408], [7.898, 0.307, 19.424], [3.959, 7.388, 14.741]]}, "structure_after_r2SCAN": {"cell_angstrom": [10.5, 10.5, 29.0], "elements": "Si Si Si O O Si O Si O O O O O Si O Si O Si O O O Si O O Si O O O O O Si Si Si O Si Si O Si O O O O Si O Si O O O O O Si Si O O O Si Si O O O Si O O Si O O O O O O O O Hf O O O Hf O O O O O O O O O O O Hf Hf O O O O Hf O Hf Hf Hf Hf Hf O O O O Hf O Hf O Hf Hf O O O O Hf O O Hf O Hf Hf Hf O O Hf Hf O Hf Hf O O O O Hf O O O O O O O O O O Ho O O Ho O Ti O Ti O Ti O O O O O Ti O O Ti O O Ti", "tags": "10000010011110101010001000001111110011000001101000111111111011110110100012221221221222211111122111212121121212221121112221122111221221211122122111111111111111111111111", "positions_angstrom": [[4.811, 6.71, 11.688], [4.351, 6.326, 8.862], [2.448, 8.462, 8.013], [2.838, 4.144, 6.173], [7.627, 9.33, 5.315], [5.653, 1.527, 7.762], [5.182, 0.688, 9.056], [7.677, 0.293, 6.009], [6.146, 0.677, 6.443], [0.283, 5.236, 15.754], [8.277, 7.106, 12.539], [3.907, 6.405, 10.402], [2.892, 1.686, 9.679], [7.079, 5.138, 6.115], [8.479, 9.688, 11.882], [1.261, 4.443, 6.422], [2.09, 4.217, 14.24], [0.442, 7.311, 6.363], [3.527, 10.013, 10.946], [1.574, 8.473, 6.629], [0.241, 3.421, 5.621], [9.214, 2.897, 5.938], [8.178, 4.466, 11.758], [8.537, 1.519, 5.278], [8.112, 7.9, 5.945], [5.745, 7.101, 8.703], [7.882, 7.853, 7.566], [10.353, 6.924, 7.814], [10.199, 3.729, 10.334], [0.338, 0.071, 11.257], [0.123, 7.539, 9.304], [9.417, 10.087, 10.614], [7.705, 5.995, 11.527], [0.412, 6.167, 10.124], [7.291, 6.694, 8.555], [4.309, 4.074, 6.851], [4.922, 8.13, 19.964], [8.684, 8.606, 13.11], [3.362, 9.729, 8.361], [4.557, 2.524, 7.163], [8.149, 4.062, 5.553], [8.451, 0.153, 7.427], [8.473, 1.536, 8.296], [9.582, 8.67, 9.812], [3.696, 0.287, 9.534], [7.405, 5.312, 7.707], [1.491, 8.381, 9.295], [3.285, 7.091, 7.927], [7.002, 2.208, 8.365], [9.685, 7.836, 5.511], [4.393, 9.505, 12.2], [9.607, 3.729, 11.845], [7.98, 6.478, 9.99], [5.418, 0.205, 12.548], [5.56, 9.412, 17.587], [0.526, 1.262, 12.334], [2.816, 2.823, 10.859], [8.916, 0.878, 9.737], [1.017, 0.675, 13.768], [4.376, 4.826, 8.286], [0.439, 4.323, 14.4], [6.109, 5.766, 11.722], [10.362, 4.678, 12.952], [0.824, 4.659, 9.63], [0.984, 4.418, 8.042], [2.236, 4.208, 10.254], [4.145, 3.18, 11.674], [9.368, 2.627, 7.536], [10.161, 8.59, 13.733], [7.318, 6.586, 5.38], [1.026, 5.926, 5.785], [5.529, 4.662, 5.925], [1.444, 10.16, 19.531], [3.683, 6.403, 21.813], [6.171, 1.157, 23.572], [3.684, 9.902, 21.814], [6.29, 6.291, 19.563], [6.213, 6.403, 21.615], [0.966, 6.399, 21.636], [5.947, 2.89, 14.549], [6.17, 4.654, 23.569], [3.371, 1.149, 23.633], [5.732, 7.484, 15.252], [8.61, 8.151, 23.635], [0.925, 4.65, 23.592], [6.17, 8.159, 23.565], [8.94, 2.896, 21.821], [3.516, 8.601, 16.219], [6.101, 9.945, 19.52], [3.677, 7.929, 18.247], [2.166, 8.129, 19.611], [10.376, 4.757, 19.958], [4.54, 1.708, 17.37], [6.212, 9.91, 21.611], [2.222, 6.4, 23.216], [2.274, 0.36, 16.074], [0.923, 6.488, 19.469], [9.22, 4.759, 17.264], [10.058, 1.148, 22.115], [9.081, 0.992, 18.094], [7.463, 9.901, 23.2], [7.705, 7.463, 16.733], [0.967, 9.901, 21.635], [5.015, 1.173, 19.948], [5.506, 3.991, 17.302], [2.222, 2.899, 23.215], [10.064, 6.565, 17.9], [10.055, 4.648, 22.118], [10.16, 8.038, 19.975], [7.463, 6.401, 23.202], [2.222, 9.9, 23.216], [8.94, 9.899, 21.819], [5.093, 4.604, 19.967], [2.155, 6.957, 14.979], [6.215, 2.899, 21.613], [0.89, 2.987, 19.534], [2.343, 1.546, 19.383], [8.315, 9.863, 16.923], [7.463, 2.897, 23.202], [3.37, 8.15, 23.632], [4.802, 4.653, 22.096], [1.886, 2.111, 15.22], [6.298, 5.83, 16.442], [0.967, 2.894, 21.633], [3.686, 2.902, 21.817], [8.992, 8.296, 18.243], [4.122, 2.934, 19.118], [3.595, 1.95, 14.16], [4.8, 8.154, 22.094], [4.803, 1.152, 22.095], [10.029, 2.952, 17.921], [0.926, 8.152, 23.593], [8.609, 4.647, 23.633], [5.177, 6.593, 17.941], [10.056, 8.15, 22.118], [2.332, 6.331, 17.76], [10.344, 1.152, 19.912], [7.633, 9.083, 14.272], [0.927, 1.152, 23.592], [8.613, 1.147, 23.634], [0.051, 9.888, 18.068], [8.94, 6.4, 21.823], [3.369, 4.652, 23.63], [7.618, 2.056, 17.126], [1.707, 2.277, 11.918], [4.194, 4.128, 13.553], [2.509, 4.114, 19.375], [7.887, 4.761, 15.845], [1.479, 9.165, 14.617], [7.606, 5.389, 18.371], [2.335, 5.321, 16.187], [3.233, 9.954, 18.415], [5.249, 1.251, 13.996], [4.192, 5.516, 15.519], [6.96, 8.97, 15.948], [4.006, 6.303, 13.02], [3.479, 9.011, 13.482], [0.052, 2.846, 14.932], [5.552, 0.274, 15.465], [7.408, 8.11, 19.405], [6.057, 2.524, 16.481], [5.292, 8.241, 11.746], [2.374, 3.535, 16.658], [3.988, 10.453, 16.822], [9.657, 2.187, 12.357], [7.833, 0.323, 19.366], [3.924, 7.338, 14.705]]}, "notes_on_the_results": {"known_limit": "Where our DFT code holds a lanthanide's 4f shell in the core, it uses pslibrary's PAW files with an added f projector. That projector was set by agreement with VASP, so a repeat in VASP isn't wholly independent. "}, "run_times": ["melt and quench of 2 cells with the learned potential PET-MAD, 64 runs (167 atoms): 1,998 to 6,622 s each on 4 vCPUs (AMD EPYC, Intel Xeon).", "r²SCAN relaxation in our DFT code, 128 runs (167 atoms): 124 to 1,223 s each on 16 vCPUs (AMD EPYC, Intel Xeon).", "HSE06 single point in our DFT code, 4 runs (167 atoms): 518 to 1,206 s each on 16 vCPUs (AMD EPYC, Intel Xeon)."]}